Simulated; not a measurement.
{"formula": "HfMo2", "space_group": "I4/mmm", "property": "orbital make-up of the electronic states", "method": {"name": "r²SCAN, with Löwdin's projections of the states", "program": "our DFT code", "known_error": "In our tests on 61 crystals, our DFT code and VASP agreed within 0.05 eV on a centre and 1 point on a share nine times in ten, but another choice of orbitals often changes a share by 10 to 60% of itself, and typically moves a centre by 0.1 eV, or by 0.3 for an early metal's d and 0.7 for a metal's p."}, "notes": ["Our DFT code projects the states on free atoms' orbitals, made orthogonal by Löwdin's method, and our own script averages over energy, so counts and shares are approximate.", "A shell's centre is the mean energy of the middle 80% of its filled states, over all its element's atoms, and its marks are the means around their 10% and 90% points. Its count includes its share of the bonds, so a formally empty shell has one too.", "Energies are from the Fermi level, and states are counted down to −17 eV. A shell may have gaps between its marks, so its centre is a mean and needn't be a level. Weight in a distant band can pull a mark far out, and the centre too.", "Densities of states are of both spins, and are converged to about 5%, except beside narrow peaks and in dips. Those at the Fermi level are averaged over about 0.1 eV, so beside a steep edge they take in its tail.", "The rest of the states lies in shells that aren't named, such as most elements' outer s, or in no orbital, as between the atoms. Most metals' empty p shells aren't projected on, so their neighbours' counts and shares take in part of that weight.", "These states are calculated without spin–orbit coupling, which would split Hf 5d."], "structure": {"cell": {"a": 3.212, "c": 10.044}, "sites": [["Hf", "2a", 0, 0, 0], ["Mo", "4e", 0, 0, 0.3207]], "relaxed_in": "r²SCAN", "starting_structure": "a calculated one from the Alexandria database"}, "values": {"filled_shells": {"Hf 5d": {"electrons_per_atom": 3.0, "centre_eV": -1.94, "lower_mark_eV": -3.8, "upper_mark_eV": -0.4}, "Mo 4d": {"electrons_per_atom": 5.3, "centre_eV": -2.06, "lower_mark_eV": -3.8, "upper_mark_eV": -0.5}}, "states_at_the_fermi_level_per_eV_per_atom": 0.62, "mean_states_per_eV_per_atom_in_ranges_from_the_fermi_level": {"−1.5 to 0 eV": 1.18, "−0.3 to 0 eV": 0.85, "0 to 0.3 eV": 0.53, "0 to 1.5 eV": 0.49}, "shares_at_the_fermi_level_percent": {"Mo 4d": 51, "Hf 5d": 29, "the rest": 20}, "states_at_the_fermi_level_per_eV_per_atom_of_its_element": {"Hf 5d": 0.54, "Mo 4d": 0.47}}, "ground_state": {"method": "r²SCAN", "program": "our DFT code", "energy_above_hull_meV_per_atom": 48, "magnetic_order": "none"}, "notes_on_the_results": {"notes": ["Within 1.5 eV of the Fermi level the density of states, per eV and atom and averaged over about 0.1 eV, is highest (1.50) at −0.55 eV. It stays above half of that from −2.53 to −0.08 eV, which reaches beyond those 1.5 eV. Within 1.5 eV of the Fermi level it is lowest (0.42) at +0.80 eV.", "The remaining notes are on the crystal's structure and ground state.", "The crystal lies 48 meV per atom above another structure of this formula, a measured one (COD 1522747) in space group Fd-3m."]}, "run_times": {"this_property": ["Our DFT code, r²SCAN single point with density of states (3 atoms, 12×12×12 k-mesh, 21×21×21 k-mesh for the density of states): 50 s on 4 vCPUs (Intel Xeon)."]}}